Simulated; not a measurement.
{"formula": "MgV2Rh3", "space_group": "P4/mmm", "property": "magnetocrystalline anisotropy and orbital moments", "method": {"name": "r²SCAN with spin–orbit coupling, in the projected form, by second variation, summed by tetrahedra", "program": "dft", "known_error": "On 20 ferromagnetic metals in our tests, given their measured structures and orders, it had the measured easy direction for 16 and the anisotropy constant within a factor of two for 10, but another order can reverse its sign. r²SCAN has no unique form for spins that can tilt. On 60 random magnets with small cells, in the DFT code but with smearing, older PAW data and coarser k-meshes, the spin–orbit part in its multicollinear form, which we trust less, differed from the projected form's by a median of 21%, and had the other sign for 6. In the projected form, second variation came within 10% of self-consistent runs for 56 of the 58 of those that had both."}, "notes": ["The anisotropy is for 0 K, and includes the dipolar energy. We haven't tested the orbital moments against measurements.", "An element's sites are numbered as they come in the structure.", "The remaining notes are on the crystal's structure and ground state.", "r²SCAN can give a metal moments that are too large, or that the real one lacks, and can choose the wrong order."], "values": {"anisotropy_constant_MJ_per_m3": 0.24, "anisotropy_energy_meV_per_magnetic_atom": 0.064, "easy_axis": "c", "direction_is_clear_of_the_k_point_error": true, "orbital_moments_μB": {"spins along c": {"V": 0.009, "Rh2": 0.006}, "spins along a": {"V": 0.0, "Rh2": 0.01}}}, "structure": {"cell": {"a": 2.861, "c": 10.321}, "sites": [["Mg", "1a", 0, 0, 0], ["V", "2g", 0, 0, 0.3313], ["Rh", "1d", 0.5, 0.5, 0.5], ["Rh", "2h", 0.5, 0.5, 0.1804]], "relaxed_in": "r²SCAN", "starting_structure": "a calculated one from the Alexandria database"}, "ground_state": {"method": "r²SCAN", "program": "dft", "energy_above_hull_meV_per_atom": 38, "magnetic_order": "antiferromagnetic"}, "notes_on_the_results": {"notes": ["In the calculated order, spins are parallel out to 2.86 Å, and opposed in all of the V–V pairs at 3.48 Å and in none at 4.05 Å. The real crystal's pattern can be another.", "Spin–orbit coupling is added to the collinear state by second variation. In r²SCAN the spin moments within atomic spheres are V ±0.99, Rh2 ±0.06 μB.", "The easy axis is c. Spins at right angles to it, along a, cost 0.064 meV per magnetic atom more, so K = 0.241 MJ/m³, to within about 0.008 from the k-points and how they are summed.", "In meV per magnetic atom, the energy along a less that along c is made of +0.080 from spin–orbit coupling in second variation with smearing, +0.003 from removing the smearing and −0.019 from the dipolar fields between the atoms (without a sample's shape). Half the change in each element's spin–orbit energy is Mg +0.000, V −0.018, Rh +0.098. That splits what two elements cause together equally between them, and would add up to the first part if second order were exact.", "Orbital moments are means over a site's atoms, projected on orthogonalised (Löwdin) atomic orbitals, in second variation, and positive where parallel to the atom's spin.", "The dipolar part is summed over the spin density of the run without spin–orbit coupling. It leaves out each atom's field on itself, taking an atom to be all the points that lie nearest to it. With touching spheres as the atoms, it would be −0.020 meV per magnetic atom, in place of −0.019.", "In its projected form, r²SCAN sees the spin density only along the direction that is being tested, so a tilt of the spins away from that direction has no exchange field.", "The finest k-mesh has 1,936 points. The directions' energies are summed on it by tetrahedra, which have no smearing but converge more slowly with the k-mesh. The density, the spin and orbital moments and the elements' shares have a Gaussian smearing of 0.1 eV. The PAW data and the cutoff, of 495 eV, are the defaults of the DFT code."]}, "run_times": {"this_property": ["r²SCAN single point (12 atoms, 242 k-points, spin-polarised): 15 s on 4 vCPUs (Intel Xeon).", "NumPy and SciPy, dipolar sum over the spin density: 4 s on 4 vCPUs (Intel Xeon).", "r²SCAN single point with force-theorem magnetic anisotropy, continued from the converged state, 2 runs (12 atoms, 242 k-points, spin-polarised): 49 s and 2.7 min (1,936-point k-mesh for the non-self-consistent bands) on 4 vCPUs (Intel Xeon).", "Together these used 15 vCPU-minutes."]}}